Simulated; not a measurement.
{"formula": "Sc2ZnAl5", "space_group": "Pbam", "property": "electric field gradients and quadrupole couplings", "method": {"name": "r²SCAN", "program": "dft", "known_error": "In our tests on 74 crystals, 83 quadrupole couplings of various elements lay typically 10% from the measured ones, and within 25% four times in five, though small ones can be far off."}, "notes": ["The gradients are for atoms at rest. Vzz is the tensor's principal value of largest size. A coupling is the size of eQVzz/h, for the isotope's tabulated quadrupole moment Q (Stone, IAEA, INDC(NDS)-0833, 2021). A site's number counts its element's sites in the structure's order."], "caution": "Some of these results are doubtful; see the notes after them.", "structure": {"cell": {"a": 5.76, "b": 11.512, "c": 4.077}, "sites": [["Sc", "4g", 0.2465, 0.3736, 0], ["Zn", "2b", 0, 0, 0.5], ["Al", "2d", 0, 0.5, 0.5], ["Al", "4g", 0.2459, 0.1233, 0], ["Al", "4h", 0.0013, 0.7515, 0.5]], "relaxed_in": "r²SCAN", "starting_structure": "a guess, made by putting other elements into another crystal's structure, and relaxing or resizing it with learned potentials"}, "values": {"sites": {"Sc": {"Vzz_1e21_V_per_m2": 0.1, "asymmetry": 0.13, "isotope": "45Sc", "quadrupole_coupling_size_MHz": 0.55, "highest_NQR_line_MHz": 0.118}, "Zn": {"Vzz_1e21_V_per_m2": 2.74, "asymmetry": 0.04, "isotope": "67Zn", "quadrupole_coupling_size_MHz": 8.07, "highest_NQR_line_MHz": 2.42}, "Al1": {"Vzz_1e21_V_per_m2": 1.87, "asymmetry": 0.17, "Vzz_axis": "at 39° to its shortest bond (to Zn)", "isotope": "27Al", "quadrupole_coupling_size_MHz": 6.62, "highest_NQR_line_MHz": 1.98}, "Al2": {"Vzz_1e21_V_per_m2": 1.87, "asymmetry": 0.19, "Vzz_axis": "along c", "isotope": "27Al", "quadrupole_coupling_size_MHz": 6.62, "highest_NQR_line_MHz": 1.97}, "Al3": {"Vzz_1e21_V_per_m2": 1.85, "asymmetry": 0.05, "Vzz_axis": "at 42° to its shortest bond (to Zn)", "isotope": "27Al", "quadrupole_coupling_size_MHz": 6.55, "highest_NQR_line_MHz": 1.96}}}, "ground_state": {"method": "r²SCAN", "program": "dft", "energy_above_hull_meV_per_atom": 0, "magnetic_order": "none"}, "notes_on_the_results": {"notes": ["By Löwdin's projections, Al1's p orbital along the axis of Vzz holds 0.73 electrons, and the two across it 0.84 each on average; Al2's p orbital along the axis of Vzz holds 0.72 electrons, and the two across it 0.85 each on average; Al3's p orbital along the axis of Vzz holds 0.69 electrons, and the two across it 0.82 each on average. These counts move charge from anions to cations, so they compare only between sites with like neighbours, and to about 0.03 electron. In our tests an imbalance of under 0.2 electron followed the gradient poorly.", "At Sc and Zn, a coarser mesh of k-points may change the gradient by up to a quarter, or by 0.04 × 10²¹ V/m² where it is small."]}, "run_times": {"this_property": ["r²SCAN single point with electric field gradients, 2 runs (16 atoms): 8 s (324 k-points) and 17 s (704 k-points) on 16 vCPUs (AMD EPYC).", "r²SCAN single point (16 atoms, 324 k-points): 11 s on 16 vCPUs (AMD EPYC).", "Together these used 9.6 vCPU-minutes."]}}